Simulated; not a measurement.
{"formula": "C3H6BiN9O", "space_group": "P2_1/c", "property": "orbital make-up of the electronic states", "method": {"name": "r²SCAN+rVV10, with Löwdin's projections of the states", "program": "our DFT code", "known_error": "In our tests on 61 crystals, our DFT code and VASP agreed within 0.05 eV on a centre and 1 point on a share nine times in ten, but another choice of orbitals often changes a share by 10 to 60% of itself, and typically moves a centre by 0.1 eV, or by 0.3 for an early metal's d and 0.7 for a metal's p."}, "notes": ["Our DFT code projects the states on free atoms' orbitals, made orthogonal by Löwdin's method, and our own script averages over energy, so counts and shares are approximate.", "A shell's centre is the mean energy of the middle 80% of its filled states, over all its element's atoms, and its marks are the means around their 10% and 90% points. Its count includes its share of the bonds, so a formally empty shell has one too.", "What a shell has below the lowest energy that is counted, as in the 2s bands of N, O and F, is left out, so its count can be short.", "Energies are from the valence-band top, and states are counted down to −12 eV, or −17 for Bi 6s. A shell may have gaps between its marks, so its centre is a mean and needn't be a level. Weight in a distant band can pull a mark far out, and the centre too.", "The shares of the highest filled and the lowest empty state are means over any states that are degenerate with them. Those within 0.3 eV can differ, since a flatter band nearby can outweigh that state.", "The rest of the states lies in shells that aren't named, such as most elements' outer s, or in no orbital, as between the atoms.", "These states are calculated without spin–orbit coupling, which would split Bi 6p.", "The remaining notes are on the crystal's structure and ground state.", "r²SCAN makes azides too stable beside N₂. So an azide can seem stable though the real one would release energy by giving off N₂.", "The gap in r²SCAN+rVV10 is typically 20 to 30% too narrow, by our tests.", "With spin–orbit coupling a gap in r²SCAN+rVV10 is usually too narrow, so it needn't be nearer the real one than the gap without."], "caution": "The crystal's structure or ground state is in some doubt; see the notes after the results.", "values": {"filled_shells": {"Bi 6s": {"electrons_per_atom": 1.9, "centre_eV": -9.08, "lower_mark_eV": -11.6, "upper_mark_eV": -2.2}, "Bi 6p": {"electrons_per_atom": 1.5, "centre_eV": -5.35, "lower_mark_eV": -8.5, "upper_mark_eV": -1.4}, "C 2p": {"electrons_per_atom": 2.8, "centre_eV": -5.13, "lower_mark_eV": -7.1, "upper_mark_eV": -3.0}, "O 2p": {"electrons_per_atom": 4.6, "centre_eV": -4.02, "lower_mark_eV": -7.9, "upper_mark_eV": -1.0}, "N 2p": {"electrons_per_atom": 3.2, "centre_eV": -4.63, "lower_mark_eV": -7.8, "upper_mark_eV": -0.6}, "H 1s": {"electrons_per_atom": 0.6, "centre_eV": -4.94, "lower_mark_eV": -7.5, "upper_mark_eV": -3.6}}, "shares_within_0.3_eV_of_the_valence_band_top_percent": {"N 2p": 81, "Bi 6s": 9, "O 2p": 4, "C 2p": 1, "Bi 6p": 1, "the rest": 2}, "shares_within_0.3_eV_of_the_conduction_band_bottom_percent": {"N 2p": 46, "Bi 6p": 37, "C 2p": 6, "H 1s": 2, "O 2p": 2, "the rest": 6}, "shares_of_the_highest_filled_state_percent": {"N 2p": 81, "Bi 6s": 12, "O 2p": 4, "C 2p": 2, "the rest": 1}, "shares_of_the_lowest_empty_state_percent": {"N 2p": 54, "Bi 6p": 38, "C 2p": 2, "H 1s": 1, "the rest": 4}}, "structure": {"cell": {"a": 12.708, "b": 11.31, "c": 6.216, "beta": 90.63}, "sites": [["Bi", "4e", 0.1068, 0.1299, 0.3677], ["C", "4e", 0.3448, 0.5466, 0.8868], ["C", "4e", 0.3808, 0.5428, 0.66], ["C", "4e", 0.3943, 0.6349, 0.0354], ["O", "4e", 0.2768, 0.0204, 0.4548], ["N", "4e", 0.0019, 0.2319, 0.068], ["N", "4e", 0.0615, 0.5068, 0.181], ["N", "4e", 0.088, 0.7425, 0.8874], ["N", "4e", 0.1065, 0.4982, 0.3493], ["N", "4e", 0.1516, 0.0083, 0.0111], ["N", "4e", 0.1728, 0.7217, 0.8422], ["N", "4e", 0.209, 0.2295, 0.6627], ["N", "4e", 0.2981, 0.2098, 0.7219], ["N", "4e", 0.3824, 0.1922, 0.779], ["H", "4e", 0.3319, 0.6069, 0.572], ["H", "4e", 0.3394, 0.6588, 0.1615], ["H", "4e", 0.3673, 0.0436, 0.0875], ["H", "4e", 0.4224, 0.7123, 0.9489], ["H", "4e", 0.4624, 0.5713, 0.6469], ["H", "4e", 0.464, 0.5941, 0.1096]], "relaxed_in": "r²SCAN+rVV10", "starting_structure": "a measured one from the Crystallography Open Database"}, "ground_state": {"method": "r²SCAN+rVV10", "program": "our DFT code", "energy_above_hull_meV_per_atom": 388, "magnetic_order": "none"}, "notes_on_the_results": {"notes": ["The remaining notes are on the crystal's structure and ground state.", "The ground state's band edges weren't searched for again with spin–orbit coupling, so its gap with that may be too wide."]}, "run_times": {"this_property": ["Our DFT code, r²SCAN+rVV10 single point with density of states (80 atoms, 36 k-points, 225-point k-mesh for the density of states): 2.8 min on 16 vCPUs (AMD EPYC)."]}}